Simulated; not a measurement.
{"formula": "Sr3PbTe4", "space_group": "P4/mmm", "property": "relaxed structure and formation energy", "method": {"name": "r²SCAN+rVV10", "program": "dft", "known_error": "On compounds with a large volume per atom in our tests, it missed measured formation enthalpies by 0.06 eV per atom and volumes by 1.7% on average. Its competing phases and elements may have used any of our builds. Put on one zero, their energies agreed within 0.13 meV per atom in nine of ten, but about one magnetic run in fifty ended in another state."}, "notes": ["A learned potential took the relaxation's first steps, and DFT finished it. No distortion of lower symmetry was looked for, except any that an order of spins or orbitals brings, so the crystal may be unstable against one.", "The values with spin–orbit coupling rest on a further run, with no atom moved. All the others leave it out. In our tests on four compounds of Pb, formation energies lay 0.12 eV per atom below measured enthalpies on average without the coupling, and 0.03 below with it.", "The hull is built from a list of measured and predicted phases of these elements, in the same method. Most of those were relaxed by a learned potential and then loosely by DFT, which in a few left the potential's cell as it was.", "Without spin–orbit coupling, which lowers free atoms of Tl, Pb, Bi and Po, the cohesive energy is too high.", "A label such as Sr1 counts that element's sites, in the structure's order.", "The formation energy is relative to fcc Sr (ferromagnetic in r²SCAN+rVV10, unlike the real metal; the moments lower that metal by about 8 meV per Sr atom), fcc Pb and trigonal Te.", "Without spin–orbit coupling, the gap in r²SCAN+rVV10 of a compound of Pb, Bi or Po can be far wider than the real one, as it is in PbTe and Bi₂Te₃.", "With spin–orbit coupling a gap in r²SCAN+rVV10 is usually too narrow, so it needn't be nearer the real one than the gap without."], "values": {"formation_energy_eV_per_atom": -1.644, "energy_above_hull_meV_per_atom": 8, "cohesive_energy_eV_per_atom": 4.01, "band_gap_eV": 1.66, "gap_is_direct": true, "least_direct_gap_eV": 1.66, "density_g_per_cm3": 5.6, "volume_Å3_per_atom": 36.37, "magnetic_order": "none", "formation_energy_with_spin_orbit_eV_per_atom": -1.614, "band_gap_with_spin_orbit_eV": 1.0, "least_direct_gap_with_spin_orbit_eV": 1.0, "dimensions_of_bonding": 3, "is_polar": false, "nearest_neighbours_Å": {"Pb–Te": 3.29, "Sr–Te": 3.3}, "neighbours": {"Sr1": "6 Te (4 at 3.31 and 2 at 3.35 Å) [SrTe₆ octahedron]", "Sr2": "6 Te (1 at 3.30, 4 at 3.31 and 1 at 3.34 Å) [SrTe₆ octahedron]", "Pb": "6 Te (2 at 3.29 and 4 at 3.31 Å) [PbTe₆ octahedron]", "Te1": "6 Sr (4 at 3.31 and 2 at 3.34 Å)", "Te2": "2 Sr at 3.30 Å and 4 Pb at 3.31 Å", "Te3": "1 Pb at 3.29 Å and 5 Sr (4 at 3.31 and 1 at 3.35 Å)"}, "lowest_mixture_of_other_formulas": [{"formula": "SrTe", "space_group": "Fm-3m", "share_of_atoms": 0.75, "formation_energy_eV_per_atom": -2.04, "structure_is_from": "the Materials Project"}, {"formula": "PbTe", "space_group": "Fm-3m", "share_of_atoms": 0.25, "formation_energy_eV_per_atom": -0.489, "structure_is_from": "the Materials Project"}], "energy_above_that_mixture_meV_per_atom": 8}, "structure": {"cell": {"a": 4.681, "c": 13.278}, "sites": [["Sr", "1a", 0, 0, 0], ["Sr", "2h", 0.5, 0.5, 0.2517], ["Pb", "1b", 0, 0, 0.5], ["Te", "1c", 0.5, 0.5, 0], ["Te", "1d", 0.5, 0.5, 0.5], ["Te", "2g", 0, 0, 0.2523]], "relaxed_in": "r²SCAN+rVV10", "before_relaxation": {"source": "a calculated one, made by putting other elements into a structure from the Materials Project or the Crystallography Open Database and relaxing it with the learned potential PET-OMat", "space_group": "P4/mmm", "cell": {"a": 4.725, "c": 13.399}, "sites": [["Sr", "1a", 0, 0, 0], ["Sr", "2h", 0.5, 0.5, 0.252], ["Pb", "1b", 0, 0, 0.5], ["Te", "1c", 0.5, 0.5, 0], ["Te", "1d", 0.5, 0.5, 0.5], ["Te", "2g", 0, 0, 0.2524]]}}, "notes_on_the_results": {"notes": ["Through its 6 Te, Sr1 shares edges with 12 Sr, and corners with 4 Sr (Sr–Te–Sr 180°) and 2 Pb. Through its 6 Te, Sr2 shares edges with 8 Sr and 4 Pb, and corners with 6 Sr (Sr–Te–Sr 180°). Through its 6 Te, Pb shares edges with 8 Sr and 4 Pb, and corners with 2 Sr and 4 Pb (Pb–Te–Pb 180°).", "Another structure of this formula, one built by analogy with a form of Sr₃PbS₄, in space group Pmmm, lies 3 meV per atom above the crystal, which counts as a tie, and has nearly the same volume.", "No moments survive from a start with parallel spins.", "The band gap is direct, at X."]}, "run_times": {"relaxation_and_ground_state": ["r²SCAN+rVV10 single point, 2 runs (8 atoms): 6 s (18 k-points) and 11 s (32 k-points, spin-polarised) on 4 vCPUs.", "r²SCAN+rVV10 relaxation (8 atoms, 32 k-points, 5 steps): 6 s on 16 vCPUs (AMD EPYC).", "r²SCAN+rVV10 relaxation (8 atoms, 128 k-points, 4 steps): 17 s on 4 vCPUs (Intel Xeon 6975P-C).", "r²SCAN+rVV10 single point with band energies (8 atoms, 32 k-points, bands at 42 k-points): 3 s on one H100 GPU.", "r²SCAN+rVV10 single point with band energies (8 atoms, 32 k-points, bands at 24 k-points): 13 s on 4 vCPUs (Intel Xeon Platinum 8488C).", "r²SCAN+rVV10+SOC single point with band energies (8 atoms, 18 k-points, bands at 9 k-points): 15 s on 4 vCPUs (Intel Xeon 6975P-C).", "r²SCAN+rVV10+SOC single point with band energies (8 atoms, 18 k-points, with a search for the band edges over many further k-points): 3 s on one H100 GPU.", "Together these used 5.7 vCPU-minutes and 6 s of an H100."]}}